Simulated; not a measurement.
{"formula": "Rb2ZnSn", "space_group": "Cmcm", "property": "Mössbauer parameters", "of": {"nucleus": "119Sn"}, "method": {"name": "r²SCAN", "program": "dft", "known_error": "In our tests its isomer shifts missed 27 measured ones by 0.12 mm/s on average, and its splittings were typically a quarter off, and too large for tin(II)."}, "notes": ["The parameters are for atoms at rest. Velocities are for the γ ray of 23.87 keV. The splitting has the sign of eQVzz, for the excited level's tabulated quadrupole moment Q of −132 mb (Stone, IAEA, INDC(NDS)-0833, 2021).", "The isomer shift is against CaSnO₃ or SnO₂, from the density at the nucleus by a straight line that is fitted to the measured shifts of 27 sites. How well it ranks similar crystals hasn't been tested.", "Spin–orbit coupling is left out, which can move the gradients at and beside Sn. In our tests it moved some heavy elements' by next to nothing, and Bi's in Bi₂Se₃ by over half."], "values": {"sites": {"Sn": {"isomer_shift_mm_per_s": 1.99, "quadrupole_splitting_mm_per_s": -0.13, "Vzz_1e21_V_per_m2": 1.51, "asymmetry": 0.47, "Vzz_axis": "along b"}}}, "structure": {"cell": {"a": 11.403, "b": 8.259, "c": 6.721}, "sites": [["Rb", "8g", 0.1665, 0.3455, 0.25], ["Zn", "4a", 0, 0, 0], ["Sn", "4c", 0, 0.7623, 0.25]], "relaxed_in": "r²SCAN", "starting_structure": "a calculated one, made by putting other elements into a structure from the Materials Project or the Crystallography Open Database and relaxing it with the learned potential PET-OMat"}, "ground_state": {"method": "r²SCAN", "program": "dft", "energy_above_hull_meV_per_atom": 0, "magnetic_order": "none"}, "notes_on_the_results": {"notes": ["By Löwdin's projections, Sn's valence shell holds 1.71 s and 4.05 p electrons, of which the p orbital along the axis of Vzz holds 1.31 electrons, and the two across it 1.37 each on average. These counts move charge from anions to cations, so they compare only between sites with like neighbours, and to about 0.03 electron. In our tests an imbalance of under 0.2 electron followed the gradient poorly. In a few test crystals an s electron was worth about +3.6 mm/s of shift, and a p electron −0.4.", "The remaining notes are on the crystal's structure and ground state.", "At its size, the gap in r²SCAN is typically 20 to 40% too narrow, by our tests, and can be under half the real one."]}, "run_times": {"this_property": ["r²SCAN single point with electric field gradients (8 atoms, 144 k-points): 20 s on 4 vCPUs (Intel Xeon).", "r²SCAN single point (8 atoms, 144 k-points): 25 s on 4 vCPUs (Intel Xeon).", "Together these used 3.0 vCPU-minutes."]}}